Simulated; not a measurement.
{"formula": "Sc5Mg4Ag", "space_group": "P4/mmm", "property": "optical response and colour of a metal", "method": {"name": "r²SCAN", "program": "dft", "known_error": "In our tests on 21 metals, its reflectance near 633 nm missed the measured one by 4 percentage points in the median, but by 19 to 28 in copper, TiN and AuAl₂, and in an earlier test by 38 in VN."}, "notes": ["The spectrum is that of independent particles, without local fields or spin–orbit coupling. The free electrons' damping isn't calculated, but taken as 0.1 eV. The transitions between bands are smeared by 0.1 eV, and their lifetimes, which would smooth peaks and dips, are left out.", "A reflectance is a flat surface's at normal incidence, and the colour is that of its mirror reflection in daylight. They and ε are means over polarisations. The film is free-standing and has that mean ε, and the sunlight is AM1.5G. The sphere is far smaller than the wavelength, and a value for a range is a mean over photon energy.", "These are the figures of the magnetic order that is given, and can change much with that order. The plasma energy and colour can be far off if the moments are false.", "The lowest plasmon is taken as the first energy at which ε₁ rises through zero with an ε₂ under 2, or under 5 if that zero is sharp. The strongest peak of energy loss can lie far higher. Over 8 eV ε₁ often grazes zero, so the plasmon can be many eV wide, and another zero could have counted. Its energy hasn't been tested against measurement."], "caution": "The crystal's structure or ground state is in some doubt; see the notes after the results.", "values": {"unscreened_plasma_energy_of_free_electrons_eV": 3.68, "least_unscreened_plasma_energy_over_polarisations_eV": 3.47, "polarisation_of_plasmon_and_onset": "none, as they are those of the mean ε", "lowest_plasmon_eV": 11.68, "interband_onset_eV": null, "reflectance_percent": {"450 nm": 54, "550 nm": 55, "633 nm": 55, "650 nm": 55}, "permittivity_at_633_nm": {"ε1": -3.3, "ε2": 17}, "interband_ε2": {"0.5 eV": 40, "0.75 eV": 24, "1 eV": 18, "1.25 eV": 18, "1.5 eV": 19, "2 eV": 16, "3 eV": 7.1, "5 eV": 6.6}, "plasmonic_quality_−ε1/ε2_at_633_nm": 0.2, "colour_CIELAB": {"L*": 79, "a*": -1, "b*": 1, "C*": 1}, "sunlight_absorbed_by_an_opaque_piece_percent": 42, "daylight_through_a_10_nm_film_percent": 30, "width_of_hyperbolic_range_eV": 0.0, "absorption_of_a_small_sphere_in_water_um2_per_um3": {"400 to 700 nm": 25, "700 to 1350 nm": 7.6}, "mean_interband_ε2_from_800_to_2500_nm": 22}, "structure": {"cell": {"a": 3.534, "c": 18.042}, "sites": [["Sc", "1a", 0, 0, 0], ["Sc", "2g", 0, 0, 0.2055], ["Sc", "2g", 0, 0, 0.4099], ["Mg", "2h", 0.5, 0.5, 0.1028], ["Mg", "2h", 0.5, 0.5, 0.306], ["Ag", "1d", 0.5, 0.5, 0.5]], "relaxed_in": "r²SCAN", "starting_structure": "a calculated one from the Alexandria database"}, "ground_state": {"method": "r²SCAN", "program": "dft", "energy_above_hull_meV_per_atom": 5, "magnetic_order": "ferrimagnetic", "kind_of_order_is_decided_in_this_method": false}, "notes_on_the_results": {"notes": ["The free electrons' plasma energy is 3.68 eV (3.8 across c and 3.5 along c). The mean ε₁ first rises through zero at 3.92 eV, but with an ε₂ of 4.0 that is too damped to count as a plasmon. With such a loss a zero counts only if its width is under a fifth of its energy, and this one's width is 1.26 eV. The lowest zero that is sharp, or has little loss, is the plasmon at 11.68 eV.", "Up to 8 eV, the mean ε₂ of the transitions between bands has a local peak of 9.4 at 5.4 eV. It is already over 1 at 0.3 eV, the lowest energy that is looked at, so no onset is given. A clear window, in which it stays under 1 just above the plasmon, is looked for only where the plasmon lies under 5 eV.", "At 633 nm, depending on the polarisation, it reflects 53% across c and 57% along c, a contrast of 4 points.", "Between 0.5 and 5 eV, a small sphere of it in water absorbs with its most prominent peak at 3.28 eV, where its cross-section for each volume is 69 μm² per μm³ and ε is −2.1 + 4.5i for the polarisation that absorbs most. The sphere's plasmon needs ε₁ near −3.5 and a small ε₂.", "From 3.56 eV to 3.98 eV, ε₁ is negative for one polarisation and positive for another, and that is the widest of several such stretches. But to count as hyperbolic it has to be larger in size than ε₂ in both, and no such range is 0.05 eV wide. Within that stretch it comes nearest at 3.90 eV, where ε is −0.55 + 3.9i across c and 0.67 + 4.5i along c.", "The remaining notes are on the crystal's structure and ground state.", "The magnetic order is undecided, since the lowest states are too close to rank with confidence. DFT often gives a metal weak moments that the real one lacks, so this one's may not be real."]}, "run_times": {"this_property": ["r²SCAN single point with independent-particle optics (10 atoms, 400 k-points, 150 bands, k·p interpolation between the k-points, spin-polarised): 59 s on 16 vCPUs (AMD EPYC)."]}}